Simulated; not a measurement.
{"formula": "AgPb2Cl5", "space_group": "C2/c", "property": "band gap", "method": {"name": "HSE06, without phonons or spin–orbit coupling, but for the values that name the coupling", "program": "dft", "known_error": "In our tests on ten halides of Tl or Pb, HSE06 without spin–orbit coupling missed the measured gap by 0.3 eV on average, either way."}, "notes": ["The change that spin–orbit coupling makes to the gap is from HSE06 made self-consistent with it.", "In our tests on five halides of Tl or Pb, HSE06's gap with the coupling was 0.4 to 1.0 eV narrower than the measured one.", "Coordinates of k are in the reciprocal axes of the conventional cell."], "values": {"band_gap_eV": 3.51, "gap_type": "direct", "valence_top_at": "zone-boundary point k = (1, 0, 0)", "conduction_bottom_at": "zone-boundary point k = (1, 0, 0)", "least_direct_gap_eV": 3.51, "band_gap_with_spin_orbit_eV": 2.89, "gap_type_with_spin_orbit": "indirect, but nearly direct", "least_direct_gap_with_spin_orbit_eV": 2.92}, "structure": {"cell": {"a": 15.72, "b": 6.712, "c": 7.651, "beta": 96.13}, "sites": [["Ag", "4c", 0.25, 0.25, 0], ["Pb", "8f", 0.103, 0.2316, 0.5651], ["Cl", "4e", 0, 0.0764, 0.25], ["Cl", "8f", 0.0856, 0.3799, 0.9224], ["Cl", "8f", 0.222, 0.0881, 0.3177]], "relaxed_in": "r²SCAN+rVV10", "starting_structure": "a calculated one from the Open Quantum Materials Database"}, "ground_state": {"method": "r²SCAN+rVV10", "program": "dft", "energy_above_hull_meV_per_atom": 6, "band_gap_eV": 2.63, "band_gap_with_spin_orbit_eV": 2.02, "magnetic_order": "none"}, "run_times": {"this_property": ["HSE06 single point with band energies, 2 runs (16 atoms): 26 s (15 k-points, bands at 2 k-points) and 33 s (30 k-points, bands at 4 k-points) on 16 vCPUs (Intel Xeon).", "HSE06+SOC single point with band energies (16 atoms, 15 k-points, bands at 2 k-points): 76 s on 32 vCPUs (Intel Xeon).", "Together these used 56 vCPU-minutes."]}}